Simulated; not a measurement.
{"formula": "Mn3GeN", "space_group": "Cmcm", "property": "Bader charges", "method": {"name": "r²SCAN, with Bader's analysis of the density", "program": "our DFT code", "known_error": "In our tests on over 100 crystals, our DFT code's and VASP's mean charges of an element differed by 0.01 e in the median, and by about 0.3 e at most, in perchlorates, where our DFT code's match a calculation with all the electrons."}, "notes": ["A Bader charge is not an oxidation state: in a salt it's usually smaller, and in an alloy it also counts how the atoms share the space.", "Our own script averages the atoms' charges, and gives any maximum of the density on a bond between two like atoms of a non-metal or metalloid to those atoms.", "Electrons between the atoms, as in an electride, count as an atom's unless the density has a maximum there.", "The remaining notes are on the crystal's structure and ground state.", "r²SCAN can give a metal moments that are too large, or that the real one lacks, and can choose the wrong order.", "r²SCAN's large moments on Mn made several metals' volumes over 5% too large in our tests."], "structure": {"cell": {"a": 3.076, "b": 10.969, "c": 7.631}, "sites": [["Mn", "4c", 0, 0.0367, 0.25], ["Mn", "8f", 0, 0.37, 0.0492], ["Ge", "4c", 0, 0.7376, 0.25], ["N", "4a", 0, 0, 0]], "relaxed_in": "r²SCAN", "starting_structure": "a calculated one from the Open Quantum Materials Database"}, "values": {"mean_charges_e": {"Mn": 0.87, "Ge": -0.95, "N": -1.64}, "mean_basin_volumes_Å3": {"Mn": 11.3, "Ge": 19.6, "N": 10.8}}, "ground_state": {"method": "r²SCAN", "program": "our DFT code", "energy_above_hull_meV_per_atom": 0, "magnetic_order": "antiferromagnetic"}, "run_times": {"this_property": ["Our DFT code, r²SCAN single point with Bader charges (20 atoms, 400 k-points, spin-polarised): 26 s on 16 vCPUs (AMD EPYC)."]}}